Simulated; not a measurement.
{"formula": "Ca2LaMoO6", "space_group": "P2_1/c", "property": "magnetic ordering temperature, exchange couplings and magnons", "method": {"name": "r²SCAN+U (U = 2.7 eV on Mo) fit to collinear orders' energies, with a classical Monte Carlo", "program": "The DFT code and UppASD 6.0.2", "known_error": "On oxides and fluorides with a U it was mostly too low, and came within a quarter of the measured ordering temperature for 7 of 9 in our first test but only 1 of 11 in a second, where it gave 0.1 to 2 times the measured one, and it was far too high for a ferromagnetic iodide."}, "notes": ["These values belong to the calculated collinear order, which may well not be the real one, and another order would have others.", "The couplings are from the energies of collinear orders, with the relaxed crystal held. 17 runs were made, in cells of up to 40 atoms. The k-meshes have 36 to 72 points.", "The model leaves out anisotropy, which can hold a collinear order against a small gain.", "The Curie–Weiss temperature is much rougher than an ordering temperature, and can have the wrong sign where couplings compete.", "A coupling's neighbours are the number of such pairs that an atom of its first site has, on average.", "With the same couplings, quantum spins S would have mean-field and Curie–Weiss temperatures (S + 1)/S times as large as these classical ones.", "With a U the couplings and magnons may still be too strong. Classical spins order too low, which can hide that in the temperature.", "The remaining notes are on the crystal's structure and ground state.", "The gap in r²SCAN+U may be too narrow, but a U on Mo or W can also open a gap in a crystal that is really a metal.", "r²SCAN+U can choose the wrong magnetic order, or give one to a crystal that really has none.", "A U can give moments to a compound with one d electron that really has none, as it does the metal SrVO₃, and VO₂, whose ions really pair."], "caution": "Some of these results are doubtful; see the notes after them.", "structure": {"cell": {"a": 5.608, "b": 5.981, "c": 9.964, "beta": 124.37}, "sites": [["Ca", "4e", 0.2283, 0.0523, 0.7379], ["La", "2a", 0, 0, 0], ["Mo", "2d", 0.5, 0, 0.5], ["O", "4e", 0.1694, 0.1598, 0.4566], ["O", "4e", 0.2492, 0.7197, 0.4149], ["O", "4e", 0.3999, 0.0769, 0.2755]], "relaxed_in": "r²SCAN+U (U = 2.7 eV on Mo)", "starting_structure": "a guess, made by putting other elements into a known structure and scaling its cell"}, "values": {"curie_temperature_K": null, "mean_field_temperature_K": null, "curie_weiss_temperature_K": 7.2, "model_keeps_the_order": false, "magnon_bandwidth_meV": null, "mean_spins_with_what_they_induce_μB": {"Mo": 1.0}, "chief_couplings": [{"pair": "Mo–Mo", "distance_Å": 5.61, "neighbours": 2, "J_meV": 0.03}, {"pair": "Mo–Mo", "distance_Å": 5.81, "neighbours": 4, "J_meV": 0.53}, {"pair": "Mo–Mo", "distance_Å": 5.81, "neighbours": 4, "J_meV": 0.21}, {"pair": "Mo–Mo", "distance_Å": 5.98, "neighbours": 2, "J_meV": -0.08}, {"pair": "Mo–Mo", "distance_Å": 8.2, "neighbours": 2, "J_meV": -0.34}, {"pair": "Mo–Mo", "distance_Å": 8.22, "neighbours": 2, "J_meV": -0.16}]}, "ground_state": {"method": "r²SCAN+U", "program": "dft", "energy_above_hull_meV_per_atom": 85, "magnetic_order": "ferromagnetic", "kind_of_order_is_decided_in_this_method": false}, "notes_on_the_results": {"notes": ["They are fitted to E = −Σ J e·e over pairs of unit vectors, so a positive J favours parallel spins. There are 6 couplings, out to 8.2 Å, which take in those of longer bonds. The fit has no separate term for one bond within that reach, at 8.20 Å, so its coupling is either missing or taken in by others. The fit misses the energies by 0.00 meV per spin, where those energies span 3.1 meV per spin. One of the orders lies 0.10 meV per spin below the calculated order.", "All of one atom's couplings add up to: Mo +1.86 meV.", "Cooled in UppASD, the model ends in another collinear order, 0.11 meV per spin below this order. That gain is 10.2% of the cooled state's energy. In that state the Mo–Mo pairs at 5.81 Å that are parallel in this order have a mean cosine of 0.00, and the Mo–Mo pairs at 8.20 Å that are parallel in this order have a mean cosine of −1.00.", "In a classical Monte Carlo (UppASD) the cooled state orders at 4.4 K, against 8.0 K in mean field. Since that state isn't the collinear order that was calculated, neither of its temperatures is given as a value.", "The remaining notes are on the crystal's structure and ground state.", "The crystal's relaxation moved far from the starting structure.", "The magnetic order is undecided, since the lowest states are too close to rank with confidence.", "The gap depends on the order: in r²SCAN+U and on the same k-points, another state, with opposed spins and no net moment, has a gap that is 0.37 eV wider."]}, "run_times": {"this_property": ["r²SCAN+U single point, 17 runs (spin-polarised): from 11 s (20 atoms, 72 k-points) to 35 s (40 atoms, 36 k-points) on 16 vCPUs (AMD EPYC), summing to 7.1 min.", "UppASD, classical Heisenberg Monte Carlo temperature scan with the model's ground state (2 spins and 16 couplings per cell, supercells of some thousands of spins): 49 s on 16 vCPUs (AMD EPYC).", "Together these used 2.1 vCPU-hours."]}}